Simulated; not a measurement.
{"formula": "K4CdP2", "space_group": "R-3m", "property": "lattice thermal conductivity", "of": {"temperature_K": 300}, "method": {"name": "the phonons' Boltzmann equation with three-phonon, four-phonon and isotope scattering, and wave-like tunnelling between branches, on forces from r²SCAN+rVV10", "program": "The DFT code, phono3py 4.13 and FourPhonon 1.3, with our own scripts for the force constants", "known_error": "In our test of r²SCAN near 300 K on 44 crystals that are bonded in three dimensions, it lay typically 13% above single crystals' measured values and 50% above polycrystals', and one in ten was off by a factor of 2."}, "notes": ["The crystal is taken as perfectly ordered, and any mixing of its elements on one kind of site, as in a solid solution, would usually lower the conductivity, and greatly if their masses differ widely.", "The conductivity is a mean over directions, for the perfect lattice as it is at 0 K, whether or not that survives to this temperature.", "The force constants were fitted to the forces in 114 randomly displaced supercells, with Born charges found by perturbation theory with r²SCAN.", "The strongest bonds set the cubic forces' share, which says little of a loosely held atom.", "The carriers' medians are weighted by the heat that each mode carries, and that of the free path needn't be the product of the other two. These medians follow whichever modes still carry the heat, so more scattering can raise them.", "Branches are counted from the lowest at each wavevector.", "The phonons' mesh has 1,521 wavevectors, and a listed mode's share of the heat is that of all its equivalent wavevectors together. The modes nearest Γ also stand for the longer waves that the mesh misses, so their shares, and those of the lowest frequencies, depend on the mesh.", "Tunnelling between branches is in the conductivity, and is left out of the shares of the heat and of the medians.", "An element's sites are numbered in the order in which the structure lists them.", "Wavevectors q are in the reciprocal axes of the conventional cell.", "The remaining notes are on the crystal's structure and ground state.", "The gap in r²SCAN+rVV10 is typically 20 to 30% too narrow, by our tests."], "structure": {"cell": {"a": 5.64, "c": 26.948}, "sites": [["K", "6c", 0, 0, 0.2079], ["K", "6c", 0, 0, 0.3925], ["Cd", "3a", 0, 0, 0], ["P", "6c", 0, 0, 0.0887]], "relaxed_in": "r²SCAN+rVV10", "starting_structure": "a calculated one from the Materials Project"}, "values": {"conductivity_W_per_m_K": 1.5, "conductivity_by_axis_W_per_m_K": {"a": 1.6, "b": 1.6, "c": 1.4}, "isotopically_pure_conductivity_W_per_m_K": 1.5, "conductivity_in_100_nm_grains_W_per_m_K": 1.1, "conductivity_by_axis_within_one_100_nm_grain_W_per_m_K": {"a": 1.2, "b": 1.2, "c": 1.0}, "frequency_below_which_heat_is_carried_in_100_nm_grains_cm-1": {"50%": 39, "90%": 113}, "percent_of_heat_by_the_lowest_three_branches_in_100_nm_grains": 65, "lattice_thermal_diffusivity_mm2_per_s": 1.3, "isochoric_heat_capacity_MJ_per_m3_K": 1.13, "heat_carriers": {"median_free_path_nm": 25, "median_speed_km_per_s": 2.0, "median_lifetime_ps": 10, "percent_of_heat_capacity_that_carries_half_the_heat": 1.1}, "frequency_below_which_heat_is_carried_cm-1": {"50%": 32, "90%": 96}, "percent_of_heat_by_frequency_cm-1": {"0 to 20": 25, "20 to 40": 39, "40 to 60": 15, "60 to 80": 7, "80 to 100": 5, "100 to 120": 3, "120 to 140": 3, "over 140": 3}, "percent_of_heat_by_branch": {"1": 27, "2": 25, "3": 22, "4": 5, "5": 4, "6": 3, "7 to 21": 14}, "modes_that_carry_the_most_heat": [{"branch": 3, "at": "q = (1/13, 0, 0)", "equivalent_wavevectors": 6, "frequency_cm-1": 20, "speed_km_per_s": 3.7, "lifetime_ps": 38, "percent_of_heat": 5.0}, {"branch": 2, "at": "q = (1/13, 0, 0)", "equivalent_wavevectors": 6, "frequency_cm-1": 11, "speed_km_per_s": 2.2, "lifetime_ps": 95, "percent_of_heat": 4.2}, {"branch": 3, "at": "q = (0, 1/13, 1/3)", "equivalent_wavevectors": 6, "frequency_cm-1": 25, "speed_km_per_s": 3.6, "lifetime_ps": 27, "percent_of_heat": 2.6}, {"branch": 1, "at": "q = (1/13, 0, 0)", "equivalent_wavevectors": 6, "frequency_cm-1": 8, "speed_km_per_s": 1.6, "lifetime_ps": 99, "percent_of_heat": 2.4}, {"branch": 3, "at": "q = (1/13, 0, 1/3)", "equivalent_wavevectors": 6, "frequency_cm-1": 23, "speed_km_per_s": 3.4, "lifetime_ps": 26, "percent_of_heat": 2.2}, {"branch": 1, "at": "q = (1/13, 0, 1/3)", "equivalent_wavevectors": 6, "frequency_cm-1": 14, "speed_km_per_s": 2.2, "lifetime_ps": 61, "percent_of_heat": 2.1}, {"branch": 3, "at": "q = (0, 0, 1/3)", "equivalent_wavevectors": 2, "frequency_cm-1": 18, "speed_km_per_s": 4.3, "lifetime_ps": 42, "percent_of_heat": 2.0}, {"branch": 2, "at": "q = (0, 1/13, 1/3)", "equivalent_wavevectors": 6, "frequency_cm-1": 16, "speed_km_per_s": 2.6, "lifetime_ps": 34, "percent_of_heat": 1.7}], "heat_capacity_weighted_anharmonic_linewidth_percent_of_frequency": 3.9, "cubic_forces_at_classical_thermal_displacements_percent_of_harmonic": 26, "four_phonon_percent_of_heat_carrying_phonons_scattering": 9, "tunnelling_percent_of_conductivity": 9}, "ground_state": {"method": "r²SCAN+rVV10", "program": "dft", "energy_above_hull_meV_per_atom": 0, "magnetic_order": "none"}, "notes_on_the_results": {"notes": ["The conductivity would be 11% higher without four-phonon scattering, and 1% lower in the relaxation-time approximation.", "Our own correction for the longest sound waves, which phono3py's mesh samples poorly, gives 11% of the conductivity.", "The grains' walls are taken to scatter every phonon. The conductivity in grains includes 0.13 W/(m K) of tunnelling, which was calculated again with the walls' scattering added to the modes' widths. The values by axis within one grain include tunnelling.", "Tunnelling isn't calculated again for the mean values without four-phonon scattering and with one isotope of each element, but is held at 0.13 W/(m K).", "By the fitted force constants, the lowest optical mode at Γ is 52 cm⁻¹, moving the atoms mostly perpendicular to c, with 62% of its kinetic energy on K (32% on K2 and 30% on K1) and 38% on P; and the lowest mode of the waves that double the cell, at q = (0, 0, 3/2), is 29 cm⁻¹, moving the atoms mostly perpendicular to c, with 67% of its kinetic energy on K (42% on K1 and 24% on K2) and 33% on P. Under 40 cm⁻¹ the fit can be off by tens of cm⁻¹, and can hide a weak instability. A mode can be low because its atoms are heavy, so these shares needn't show which atom is held most loosely.", "A separate calculation of its harmonic spectrum, by frozen waves, found no imaginary mode at its own wavevectors."]}, "run_times": {"this_property": ["Drawing of randomly displaced supercells: 1 s on 4 vCPUs (Intel Xeon).", "r²SCAN+rVV10 single point, 84 runs: from 5 s (21 atoms, 12 k-points) to 16 s (35 atoms, 12 k-points) on 16 vCPUs (AMD EPYC), summing to 13 min.", "r²SCAN+rVV10 single point, 34 runs: from 12 s (21 atoms, 2×2×2 k-mesh) to 21 s (28 atoms, 6 k-points) on 4 vCPUs (AMD EPYC), summing to 9.5 min.", "r²SCAN DFPT permittivity and Born charges with their ground state (7 atoms, 108 k-points, further k-points of its own for the field's response): 23 s on 16 vCPUs (AMD EPYC).", "phono3py and FourPhonon, phonon Boltzmann transport with three-phonon scattering and randomly sampled four-phonon processes, after a fit of force constants to given forces (7 atoms, 1,521 three-phonon q-points): 4.6 min on 16 vCPUs (AMD EPYC).", "Together these used 5.5 vCPU-hours."]}}